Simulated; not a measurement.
{"formula": "PdClF2", "space_group": "P1", "property": "orbital make-up of the electronic states", "method": {"name": "r²SCAN, with Löwdin's projections of the states", "program": "our DFT code", "known_error": "In our tests on 61 crystals, our DFT code and VASP agreed within 0.05 eV on a centre and 1 point on a share nine times in ten, but another choice of orbitals often changes a share by 10 to 60% of itself, and typically moves a centre by 0.1 eV, or by 0.3 for an early metal's d and 0.7 for a metal's p."}, "notes": ["Our DFT code projects the states on free atoms' orbitals, made orthogonal by Löwdin's method, and our own script averages over energy, so counts and shares are approximate.", "A shell's centre is the mean energy of the middle 80% of its filled states, over all its element's atoms, and its marks are the means around their 10% and 90% points. Its count includes its share of the bonds, so a formally empty shell has one too.", "What a shell has below the lowest energy that is counted, as in the 2s bands of N, O and F, is left out, so its count can be short.", "Energies are from the valence-band top, and states are counted down to −12 eV. A shell may have gaps between its marks, so its centre is a mean and needn't be a level. Weight in a distant band can pull a mark far out, and the centre too.", "The shares of the highest filled and the lowest empty state are means over any states that are degenerate with them. Those within 0.3 eV can differ, since a flatter band nearby can outweigh that state.", "The rest of the states lies in shells that aren't named, such as most elements' outer s, or in no orbital, as between the atoms. Most metals' empty p shells aren't projected on, so their neighbours' counts and shares take in part of that weight.", "The remaining notes are on the crystal's structure and ground state.", "r²SCAN can choose the wrong magnetic order, or give one to a crystal that really has none."], "caution": "The crystal's structure or ground state is in some doubt; see the notes after the results.", "values": {"filled_shells": {"Pd 4d": {"electrons_per_atom": 8.1, "centre_eV": -3.25, "lower_mark_eV": -6.2, "upper_mark_eV": -0.9}, "Cl 3p": {"electrons_per_atom": 5.2, "centre_eV": -2.92, "lower_mark_eV": -5.7, "upper_mark_eV": -0.9}, "F 2p": {"electrons_per_atom": 5.6, "centre_eV": -3.92, "lower_mark_eV": -6.2, "upper_mark_eV": -1.7}}, "shares_within_0.3_eV_of_the_valence_band_top_percent": {"Pd 4d": 43, "Cl 3p": 38, "F 2p": 16, "the rest": 4}, "shares_within_0.3_eV_of_the_conduction_band_bottom_percent": {"Pd 4d": 56, "Cl 3p": 19, "F 2p": 19, "the rest": 6}, "shares_of_the_highest_filled_state_percent": {"Pd 4d": 42, "Cl 3p": 39, "F 2p": 15, "the rest": 3}, "shares_of_the_lowest_empty_state_percent": {"Pd 4d": 62, "F 2p": 18, "Cl 3p": 15, "the rest": 6}}, "structure": {"cell": {"a": 5.288, "b": 5.351, "c": 5.823, "alpha": 93.37, "beta": 115.13, "gamma": 117.94}, "sites": [["Pd", "1a", 0, 0, 0], ["Pd", "1a", 0.038, 0.5289, 0.5005], ["Cl", "1a", 0.5003, 0.4462, 0.2379], ["Cl", "1a", 0.8041, 0.2353, 0.735], ["F", "1a", 0.147, 0.905, 0.7676], ["F", "1a", 0.1492, 0.7806, 0.2391], ["F", "1a", 0.5356, 0.6351, 0.768], ["F", "1a", 0.8763, 0.1131, 0.2408]], "relaxed_in": "r²SCAN", "starting_structure": "a calculated one from the Alexandria database"}, "ground_state": {"method": "r²SCAN", "program": "our DFT code", "energy_above_hull_meV_per_atom": 47, "magnetic_order": "antiferromagnetic"}, "notes_on_the_results": {"notes": ["The remaining notes are on the crystal's structure and ground state.", "The crystal's relaxation began in space group Cc with 8 atoms in the primitive cell, and didn't keep that symmetry.", "Without a U, the gap in r²SCAN of a compound with moments on an open d shell can be several times too narrow."]}, "run_times": {"this_property": ["Our DFT code, r²SCAN single point with density of states (16 atoms, 120 k-points, 770-point k-mesh for the density of states, spin-polarised): 2.9 min on 16 vCPUs (Intel Xeon)."]}}